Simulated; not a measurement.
{"formula": "Zr2Pd2Au", "space_group": "Cmcm", "property": "relaxed structure and formation energy", "method": {"name": "r²SCAN", "program": "our DFT code", "known_error": "On alloys and other crystals with few anions or none in our tests, it missed measured formation enthalpies by 0.05 eV per atom and volumes by 1.5% on average. Its competing phases and elements may have used any of our builds. Put on one zero, their energies agreed within 0.13 meV per atom in nine of ten, but about one magnetic run in fifty ended in another state."}, "notes": ["A learned potential took the relaxation's first steps, and DFT finished it. No distortion of lower symmetry was looked for, except any that an order of spins or orbitals brings, so the crystal may be unstable against one.", "The values with spin–orbit coupling rest on a further run, with no atom moved. All the others leave it out. In our tests on six compounds, our DFT code and VASP differed by 0.01 eV per atom on average in the coupling's effect on the formation energy.", "The hull is built from a list of measured and predicted phases of these elements, in the same method. Most of those were relaxed by a learned potential and then loosely by DFT, which in a few left the potential's cell as it was.", "In our tests the cohesive energies of 22 transition metals missed by 0.4 eV per atom on average, and a compound carries its elements' errors in proportion.", "The states at the Fermi level are averaged over about 0.1 eV.", "The formation energy is relative to ω-Zr (lower in r²SCAN than its usual form), fcc Pd (ferromagnetic in r²SCAN, unlike the real metal; the moments lower that metal by about 10 meV per Pd atom) and fcc Au.", "Our list of phases has no other structure of this formula, so none was compared."], "structure": {"cell": {"a": 14.987, "b": 4.981, "c": 4.907}, "sites": [["Zr", "8g", 0.1133, 0.2353, 0.25], ["Pd", "8g", 0.1982, 0.7271, 0.25], ["Au", "4c", 0, 0.7049, 0.25]], "relaxed_in": "r²SCAN", "before_relaxation": {"source": "a calculated one, made by putting other elements into a structure from the Materials Project or the Crystallography Open Database and relaxing it with the learned potential PET-OMat", "space_group": "Cmcm", "cell": {"a": 14.988, "b": 4.992, "c": 4.966}, "sites": [["Zr", "8g", 0.1128, 0.2393, 0.25], ["Pd", "8g", 0.1977, 0.7343, 0.25], ["Au", "4c", 0, 0.723, 0.25]]}}, "values": {"formation_energy_eV_per_atom": -0.712, "energy_above_hull_meV_per_atom": 37, "cohesive_energy_eV_per_atom": 5.31, "band_gap_eV": 0.0, "states_at_fermi_level_per_eV_per_atom": 0.57, "unenhanced_sommerfeld_coefficient_mJ_per_K2_per_mol_of_atoms": 1.35, "density_g_per_cm3": 10.74, "volume_Å3_per_atom": 18.32, "magnetic_order": "none", "formation_energy_with_spin_orbit_eV_per_atom": -0.726, "band_gap_with_spin_orbit_eV": 0.0, "states_at_fermi_level_with_spin_orbit_per_eV_per_atom": 0.57, "dimensions_of_bonding": 3, "is_polar": false, "nearest_neighbours_Å": {"Zr–Pd": 2.76, "Zr–Au": 2.89}, "neighbours": {"Zr": "5 Pd (1 at 2.76, 2 at 2.77 and 2 at 2.83 Å), 4 Au (1 at 2.89, 2 at 3.00 and 1 at 3.14 Å) and 5 Zr (2 at 3.39, 1 at 3.40 and 2 at 3.60 Å)", "Pd": "5 Zr (1 at 2.76, 2 at 2.77 and 2 at 2.83 Å), 4 Pd (2 at 2.91 and 2 at 2.94 Å) and 1 Au at 2.97 Å", "Au": "8 Zr (2 at 2.89, 4 at 3.00 and 2 at 3.14 Å), 2 Pd at 2.97 Å and 2 Au at 3.19 Å [distorted anticuboctahedron]"}, "lowest_mixture_of_other_formulas": [{"formula": "ZrPdAu", "space_group": "I4mm", "share_of_atoms": 0.6, "formation_energy_eV_per_atom": -0.796, "structure_is_from": "OQMD"}, {"formula": "ZrPd", "space_group": "Cmcm", "share_of_atoms": 0.4, "formation_energy_eV_per_atom": -0.68, "structure_is_from": "the Materials Project"}], "energy_above_that_mixture_meV_per_atom": 37}, "notes_on_the_results": {"notes": ["No lower state came from starting with parallel or opposed spins."]}, "run_times": {"relaxation_and_ground_state": ["The learned potential PET-MAD, first guess at the structure, which DFT may not use (10 atoms): 13 s on 4 vCPUs (AMD EPYC).", "Our DFT code, r²SCAN single point, 9 runs (10 atoms): from 13 s (200 k-points, light settings) to 38 s (200 k-points, spin-polarised, light settings) on 4 vCPUs (AMD EPYC), summing to 3.6 min.", "Our DFT code, r²SCAN single point, 3 runs (spin-polarised, light settings): from 12 s (10 atoms, 200 k-points) to 25 s (20 atoms, 96 k-points) on 16 vCPUs (AMD EPYC), summing to 55 s.", "Our DFT code, r²SCAN relaxation, 2 runs (10 atoms): 10 s (480 k-points, 4 steps) and 11 s (216 k-points, 6 steps) on 16 vCPUs (AMD EPYC).", "Our DFT code, r²SCAN single point with band energies (10 atoms, 240 k-points, bands at 238 k-points): 14 s on 16 vCPUs (AMD EPYC).", "Our DFT code, r²SCAN single point with density of states (10 atoms, 100 k-points, 800-point k-mesh for the density of states): 12 s on 16 vCPUs (AMD EPYC).", "Our DFT code, r²SCAN+SOC single point with density of states (10 atoms, 100 k-points, 800-point k-mesh for the density of states): 33 s on 16 vCPUs (AMD EPYC).", "Together these used 51 vCPU-minutes."]}}